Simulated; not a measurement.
{"formula": "GdPSe2S2", "space_group": "P-1", "property": "magnetic ground state among collinear orders", "method": {"name": "r²SCAN+rVV10", "program": "dft", "known_error": "On compounds whose moments are Gd's in our tests, it told rightly whether a magnet has a net moment or is an antiferromagnet in 74 of 88, and gave a net moment to 14 of the 68 antiferromagnets. Its competing phases and elements may have used any of our builds. Put on one zero, their energies agreed within 0.13 meV per atom in nine of ten, but about one magnetic run in fifty ended in another state."}, "notes": ["The moments are spins alone, and a site's is that within a sphere whose radius is about 0.4 of its atom's shortest bond.", "The gap in r²SCAN+rVV10 is typically 20 to 30% too narrow, by our tests."], "caution": "Some of these results are doubtful; see the notes after them.", "structure": {"cell": {"a": 6.568, "b": 6.722, "c": 6.89, "alpha": 86.52, "beta": 86.98, "gamma": 85.34}, "sites": [["Gd", "2i", 0.2074, 0.2112, 0.0677], ["P", "2i", 0.3025, 0.7617, 0.7925], ["Se", "2i", 0.1092, 0.5164, 0.742], ["Se", "2i", 0.3733, 0.7617, 0.1059], ["S", "2i", 0.1036, 0.0107, 0.7408], ["S", "2i", 0.4427, 0.247, 0.3804]], "relaxed_in": "r²SCAN+rVV10", "starting_structure": "a calculated one from the Open Quantum Materials Database"}, "values": {"magnetic_order": "antiferromagnetic", "kind_of_order_is_decided_in_this_method": false, "net_moment_μB_per_formula_unit": 0.0, "site_moments_μB": {"Gd": [6.98, -6.98]}, "list_of_orders": [{"order": "the ground state's order (spins opposed in all of the Gd–Gd pairs at 4.27 Å, none at 4.63 Å, none at 4.68 Å and none at 6.89 Å)", "energy_meV_per_magnetic_atom": -0.4}, {"order": "spins opposed in all of the Gd–Gd pairs at 4.27 Å, none at 4.63 Å, none at 4.68 Å and all at 6.89 Å", "energy_meV_per_magnetic_atom": -0.4}, {"order": "spins opposed in all of the Gd–Gd pairs at 4.27 Å, none at 4.63 Å, all at 4.68 Å and none at 6.89 Å", "energy_meV_per_magnetic_atom": -0.3}, {"order": "spins opposed in all of the Gd–Gd pairs at 4.27 Å, none at 4.63 Å, all at 4.68 Å and all at 6.89 Å", "energy_meV_per_magnetic_atom": -0.3}, {"order": "parallel spins", "energy_meV_per_magnetic_atom": 0}]}, "ground_state": {"method": "r²SCAN+rVV10", "program": "dft", "energy_above_hull_meV_per_atom": 11}, "notes_on_the_results": {"notes": ["By their coarse meshes of k-points, the list's energies can be several meV off.", "The lowest orders that were compared lie within 1 meV per magnetic atom of each other, so in this method the crystal would order only below about 10 K, if at all, unless other pairs of spins couple more strongly.", "The magnetic order is undecided, since the lowest states are too close to rank with confidence. One of them has a net moment of 7.0 μB per formula unit, and the values are for another. Spins are opposed in all of the Gd–Gd pairs at 4.27 Å and in none at 4.63 Å.", "This is the lowest state found from 21 collinear starts. The list's distances and energies, per Gd, are from rougher runs with fewer k-points, on the structure relaxed from parallel spins. With the full k-points, and relaxed only where that promised a gain, this state lies 0.4 meV per Gd below parallel spins. Relaxing this order promised next to no gain, so its structure is the one to which the parallel start relaxed. The gap depends on the order: in r²SCAN+rVV10 and on the same k-points, another state, with a net moment of 7.0 μB per formula unit, has a gap that is 0.11 eV narrower. The list leaves out further states, from −0.1 up."]}}